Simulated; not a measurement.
{"conductor": "Cu (fcc)", "space_group": "Fm-3m (225)", "shape": "a free-standing (111) film", "atoms_in_the_bare_cut's_repeat": "Cu9", "cover_on_the_upper_face": "F", "nominal_thickness_nm_at_r²SCAN's_lattice": 1.86, "series": ["The (111) films of Cu (fcc), with F on the upper face", "Covers on the 1.86 nm (111) film of Cu (fcc)"], "about": "The ballistic conductance counts the channels that are open along the current, with the atoms at rest. It's the most that this perfect periodic structure could pass, with ideal contacts, and isn't a resistivity: a real line conducts far less once it's longer than a mean free path, and roughness can scatter its surface's states most.", "method": "Plane-wave PAW DFT in VASP, in r²SCAN, PBEsol and RPBE, at 450 eV, with the datasets F and Cu, about 13 Å of vacuum and no dipole correction. The structure is r²SCAN's, and in PBEsol and RPBE it's scaled evenly to that method's own bulk volume, without being relaxed again. The self-consistent run, which gives the work function, has a Gaussian smearing of 0.06 eV, and k-points that span 96 Å or more. In its fixed potential we took the bands and their slopes at 198 k-points in r²SCAN. Our own script then continued each level linearly across its cell of that mesh, found the chemical potential at 300 K, and averaged the number of open channels over the electrons' energies. The bulk's values are calculated likewise, along the same direction. The nominal thickness is that of a layer that holds the conductor's atoms at the bulk's mean volume for an atom. The adsorption energy is over the bare film and half of a molecule of F2, at 0 K and with no zero-point energy, so a negative one binds. 1 fΩ m² is 10⁻¹⁵ Ω m², and one quantum is 77.5 µS.", "structure_found_by": "It's a flat cut through the crystal. It keeps r²SCAN's bulk lattice along its plane, in the shortest repeat. PBEsol relaxed all its atoms, both as cut and from a shaken start with no symmetry. The shaken one ended no lower, to within 5 meV, so r²SCAN then relaxed the other. Longer repeats and other packings weren't searched, so it needn't be the lowest form, and a real film might reconstruct or break up. One F atom in each 2 of those repeats was then set on the upper face at 6 places in turn, and the whole film was shaken and relaxed in PBEsol. Those ended up to 0.04 eV apart, and r²SCAN relaxed the lowest, in any symmetry that it nearly had and that cost it no energy. It did the same for the next that was over 0.02 eV higher, and this is the lower of the two. Other coverages, other orders and starts beneath the face weren't tried. The cover has one atom in every 2 repeats of the bare film, or 9.0 per nm². It's perfectly ordered, so it changes the bands but scatters nothing. Its atoms lie 2.5 Å apart, in rows that are 4.4 Å apart and run at 60° to [10-1] and 30° to [1-21]. r²SCAN's relaxation has 0.1 eV of smearing, and k-points that span 40 Å or more. With those it also tried a start with parallel moments and one with mixed signs. No moment of 0.1 μB stayed that lowers the cell by 3 meV, so the final runs start with no spin.", "tests": "Our sums gave free electrons' exact conductance within 1% in one, two and three dimensions, but they can miscount at a node or a small gap, usually upwards, unless the mesh there is very fine. Several metals' bulk conductances are within about 1% of those that a second code, our DFT code, gave by another method, and CoSi's and CuAl2's within 3%. A finer mesh moved most tested bulks' by at most about 1%. In seven films, of Cu, Ru, Mo, NiAl, MoP, CoSi and NbAs, a cutoff of 600 eV, 5 Å more vacuum, denser k-points or a finer mesh for the bands moved r²SCAN's conductance by at most 1.1%, its excess energy by 0.4% and its work function by 0.03 eV (0.7%). ", "lab_check": "The conductance hasn't been checked against measurements. The work functions missed our check, on 24 clean faces of ten elements, in films of 1.5 nm or more, against Derry, Kern and Worth's recommended values (as arXiv:1902.07811 quotes them). On average r²SCAN's were 0.28 eV (5.9%) off, PBEsol's 0.20 eV (4.2%) and RPBE's 0.41 eV (8.7%), mostly too low, where our mark was 5%. Their changes between faces were 38 to 43% off, against a mark of 35%, though about 89% had the right sign.", "results": {"r²SCAN": {"ballistic_conductance_along": {"[10-1]": {"in_quanta_of_2e2_over_h_per_nm_of_width": 21.0, "per_area_of_the_cross_section_per_fOhm_m2": 0.878, "the_bulk's_per_fOhm_m2": 1.17, "over_the_bulk's": 0.747, "over_the_bare_film's": 0.74, "quanta_with_the_chemical_potential_shifted_by_eV": {"-0.2": 21.1, "-0.1": 21.6, "+0.1": 20.2, "+0.2": 20.3}, "conductivity_over_the_bulk's_if_all_states_had_one_lifetime": 0.584}, "[1-21]": {"in_quanta_of_2e2_over_h_per_nm_of_width": 23.6, "per_area_of_the_cross_section_per_fOhm_m2": 0.986, "the_bulk's_per_fOhm_m2": 1.13, "over_the_bulk's": 0.874, "over_the_bare_film's": 0.895, "quanta_with_the_chemical_potential_shifted_by_eV": {"-0.2": 23.8, "-0.1": 24.1, "+0.1": 22.6, "+0.2": 22.3}, "conductivity_over_the_bulk's_if_all_states_had_one_lifetime": 0.738}}, "density_of_states_at_the_chemical_potential_per_eV_and_atom_of_the_conductor": 0.292, "the_bulk's_density_of_states": 0.282, "mean_of_the_two_faces'_work_functions_eV": 5.74, "adsorption_energy_eV_per_atom": -2.95}, "PBEsol": {"lengths_scaled_by": 0.9966, "ballistic_conductance_along": {"[10-1]": {"in_quanta_of_2e2_over_h_per_nm_of_width": 21.0, "per_area_of_the_cross_section_per_fOhm_m2": 0.881, "the_bulk's_per_fOhm_m2": 1.18, "over_the_bulk's": 0.744, "over_the_bare_film's": 0.737, "quanta_with_the_chemical_potential_shifted_by_eV": {"-0.2": 21.1, "-0.1": 21.5, "+0.1": 20.2, "+0.2": 20.5}, "conductivity_over_the_bulk's_if_all_states_had_one_lifetime": 0.579}, "[1-21]": {"in_quanta_of_2e2_over_h_per_nm_of_width": 23.8, "per_area_of_the_cross_section_per_fOhm_m2": 0.995, "the_bulk's_per_fOhm_m2": 1.14, "over_the_bulk's": 0.875, "over_the_bare_film's": 0.896, "quanta_with_the_chemical_potential_shifted_by_eV": {"-0.2": 23.8, "-0.1": 24.0, "+0.1": 22.7, "+0.2": 22.4}, "conductivity_over_the_bulk's_if_all_states_had_one_lifetime": 0.735}}, "density_of_states_at_the_chemical_potential_per_eV_and_atom_of_the_conductor": 0.308, "the_bulk's_density_of_states": 0.295, "mean_of_the_two_faces'_work_functions_eV": 5.72, "adsorption_energy_eV_per_atom": -2.68}, "RPBE": {"lengths_scaled_by": 1.0272, "ballistic_conductance_along": {"[10-1]": {"in_quanta_of_2e2_over_h_per_nm_of_width": 20.7, "per_area_of_the_cross_section_per_fOhm_m2": 0.84, "the_bulk's_per_fOhm_m2": 1.12, "over_the_bulk's": 0.751, "over_the_bare_film's": 0.744, "quanta_with_the_chemical_potential_shifted_by_eV": {"-0.2": 20.5, "-0.1": 21.2, "+0.1": 19.8, "+0.2": 20.3}, "conductivity_over_the_bulk's_if_all_states_had_one_lifetime": 0.59}, "[1-21]": {"in_quanta_of_2e2_over_h_per_nm_of_width": 23.0, "per_area_of_the_cross_section_per_fOhm_m2": 0.934, "the_bulk's_per_fOhm_m2": 1.07, "over_the_bulk's": 0.87, "over_the_bare_film's": 0.889, "quanta_with_the_chemical_potential_shifted_by_eV": {"-0.2": 23.0, "-0.1": 23.4, "+0.1": 22.0, "+0.2": 22.2}, "conductivity_over_the_bulk's_if_all_states_had_one_lifetime": 0.735}}, "density_of_states_at_the_chemical_potential_per_eV_and_atom_of_the_conductor": 0.322, "the_bulk's_density_of_states": 0.309, "mean_of_the_two_faces'_work_functions_eV": 5.53, "adsorption_energy_eV_per_atom": -2.44}}, "agreement_on_the_conductance_per_area": {"[10-1]": {"range_across_methods_as_percent_of_their_mean": 5, "it_is": "below the bulk's in every method"}, "[1-21]": {"range_across_methods_as_percent_of_their_mean": 6, "it_is": "below the bulk's in every method"}}, "inside_the_film": {"about": "In r²SCAN. The shares of the conductance along [10-1] weigh each state by its projections on the atoms' spheres, which favour d orbitals.", "layers": 9, "spacings_of_the_top_layers_in_the_bulk_and_here_A": [[2.064, 2.042], [2.064, 2.074], [2.064, 2.071]], "the_cover": {"atoms_per_nm2": 9.0, "height_over_the_conductor's_highest_atom_A": 1.33, "bonds_within_1.25_times_its_shortest_A": {"Cu": [1.96, 2.06, 2.06]}, "percent_of_the_conductance": 1.3}, "percent_of_the_conductance_by_layer_from_the_top": [["Cu2", 9.4], ["Cu2", 10.5], ["Cu2", 11.2], ["Cu2", 11.3], ["Cu2", 11.4], ["Cu2", 11.4], ["Cu2", 11.5], ["Cu2", 10.9], ["Cu2", 11.1]]}, "structure_in_r²SCAN": {"repeat_A": [[3.7926, 2.1896, 0.0], [-1.2642, 2.1896, 0.0]], "currents'_directions": {"[10-1]": [1.0, 0.0, 0.0], "[1-21]": [0.0, -1.0, 0.0]}, "atoms_A": [["Cu", 2.526, 1.454, 7.478], ["Cu", 1.263, 0.724, 9.527], ["Cu", 0.0, -0.005, 11.592], ["Cu", 2.525, 1.453, 13.663], ["Cu", 1.263, 0.724, 15.738], ["Cu", -0.004, -0.007, 17.811], ["Cu", 2.517, 1.449, 19.877], ["Cu", 1.257, 0.721, 21.984], ["Cu", 0.007, -0.001, 23.942], ["Cu", 3.792, 3.644, 7.478], ["Cu", 2.528, 2.915, 9.525], ["Cu", 1.264, 2.185, 11.589], ["Cu", 3.791, 3.644, 13.662], ["Cu", 2.528, 2.914, 15.732], ["Cu", 1.263, 2.184, 17.804], ["Cu", 3.792, 3.644, 19.879], ["Cu", 2.514, 2.906, 21.919], ["Cu", 1.199, 2.147, 24.045], ["F", 2.644, 1.521, 25.374]]}, "run_times": ["r²SCAN relaxation of a bulk crystal, in VASP (1 atoms): 18 s on 16 vCPUs (AMD EPYC).", "r²SCAN bands of a bulk crystal, in VASP (1 atoms): 175 s on 16 vCPUs (AMD EPYC).", "PBEsol relaxation of a bulk crystal, in VASP, 2 runs (1 atoms): 5 to 10 s each on 16 vCPUs (AMD EPYC).", "PBEsol bands of a bulk crystal, in VASP (1 atoms): 83 s on 16 vCPUs (AMD EPYC).", "RPBE relaxation of a bulk crystal, in VASP, 2 runs (1 atoms): 6 to 14 s each on 16 vCPUs (AMD EPYC).", "RPBE bands of a bulk crystal, in VASP (1 atoms): 78 s on 16 vCPUs (AMD EPYC).", "PBEsol relaxation of a film, in VASP, 10 runs (9 to 19 atoms): 70 to 3,496 s each on 16 vCPUs (AMD EPYC).", "r²SCAN relaxation of a film, in VASP, 3 runs (9 to 19 atoms): 496 to 2,306 s each on 16 vCPUs (AMD EPYC).", "r²SCAN single point of a film, in VASP, 7 runs (9 to 19 atoms): 190 to 1,270 s each on 16 vCPUs (AMD EPYC).", "r²SCAN bands of a film, in VASP, 2 runs (9 to 19 atoms): 557 to 9,669 s each on 16 vCPUs (AMD EPYC, Intel Xeon).", "r²SCAN single point of a bulk crystal, in VASP (1 atoms): 161 s on 16 vCPUs (AMD EPYC).", "PBEsol bands of a film, in VASP, 2 runs (9 to 19 atoms): 301 to 3,039 s each on 16 vCPUs (AMD EPYC).", "PBEsol single point of a bulk crystal, in VASP (1 atoms): 61 s on 16 vCPUs (AMD EPYC).", "RPBE bands of a film, in VASP, 2 runs (9 to 19 atoms): 341 to 3,379 s each on 16 vCPUs (AMD EPYC).", "RPBE single point of a bulk crystal, in VASP (1 atoms): 91 s on 16 vCPUs (AMD EPYC).", "PBEsol relaxation of a film, in VASP, which ended unfinished (19 atoms): 3,772 s on 16 vCPUs (Intel Xeon).", "r²SCAN relaxation of a molecule, in VASP, 2 runs (2 atoms): 22 to 31 s each on 16 vCPUs (AMD EPYC).", "r²SCAN single point of a molecule, in VASP (2 atoms): 42 s on 16 vCPUs (AMD EPYC).", "PBEsol single point of a film, in VASP (9 atoms): 731 s on 16 vCPUs (AMD EPYC).", "PBEsol relaxation of a molecule, in VASP, 2 runs (2 atoms): 6 to 47 s each on 16 vCPUs (AMD EPYC).", "PBEsol single point of a molecule, in VASP (2 atoms): 12 s on 16 vCPUs (AMD EPYC).", "RPBE single point of a film, in VASP (9 atoms): 739 s on 16 vCPUs (AMD EPYC).", "RPBE relaxation of a molecule, in VASP, 2 runs (2 atoms): 8 to 17 s each on 16 vCPUs (AMD EPYC).", "RPBE single point of a molecule, in VASP (2 atoms): 12 s on 16 vCPUs (AMD EPYC)."]}